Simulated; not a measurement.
{"material": "amorphous Ta₀.₆Sc₀.₄O₂.₁ on 4H-SiC", "family": "amorphous insulators on GaN and silicon carbide", "design": {"channel": "4H-SiC", "host": "Ta", "guest": "Sc", "share": 0.4, "nitrogen": 0}, "what": "one periodic stack of amorphous Ta₀.₆Sc₀.₄O₂.₁ and 4H-SiC(0001), with two interfaces", "formula": "Sc12Ta18C120H24O75Si120", "method": "Quenched from the melt with the learned potential PET-MAD, and partly relaxed in r²SCAN with the channel's inner planes held. The barriers use this stack's line-up, HSE06 edges for the channel, and dielectric-dependent PBE0 edges for the vibrating glass. The channel is two mirrored halves, whose backs are capped with hydrogen and face each other across a gap.", "check_against_measurements": {"summary": "Barriers for holes were compared with 18 photoemission values from three groups, mostly of simple oxides on GaN. A change of insulator within one group's values was 0.63 eV off, against 1.03 eV for predicting no change, but among the metal oxides alone it was hardly better than predicting no change. Barriers for electrons failed the same check (1.6 eV off, no better than no change), and oxynitrides, the interface's own dipole and the other properties are unchecked.", "properties": {"barrier for holes": {"bar": "missed, with an error in a change of 0.63 eV, where 0.5 was allowed and predicting no change gives 1.03", "least_change_taken_as_resolved": "0.65 eV"}}, "failed": {"barrier for electrons": "an error in a change of 1.63 eV, against a bar of 0.50 and 1.60 for predicting no change"}}, "known_limit": "Against 12 measured cases on GaN and SiC, ten of this method's conduction edges were within about 0.8 eV, as often high as low. MgO's was about 3 eV too low, and that of an oxide of Al and Ti 1.5 eV too high. So a change in the barrier for electrons between insulators was no better than predicting none.", "caveats": ["By our own rule, a cell is partly crystallised if its cations' strongest Bragg peak is over half a perfect crystal's. Glassy ones have 0.15 to 0.4 of it, and some lie between.", "The hybrid's gaps of these glasses can miss those of real films by about 2 eV either way. Silica's is 9.9 eV against a measured 8.9 (Afanas'ev and Stesmans, 2000), and MgO's barriers on GaN are 2.3 eV for holes and 0.1 for electrons, against a measured 1.2 and 2.8 (Supardan and colleagues, 2019)."], "quench_ps": 13.8, "partly_crystallised": false, "strongest_bragg_peak_of_the_cations": 0.308, "barriers_ev": {"electrons": 0.39, "holes": 2.359}, "r2scan_gap_at_one_k_point_ev": 2.457, "largest_force_left_ev_angstrom": 0.053, "structure_from_learned_potential": {"lattice_angstrom": [[9.228, 5.328, 0.0], [-9.228, 5.328, 0.0], [0.0, 0.0, 44.191]], "sites_fractional": [["Si", 0.002, 0.5005, 0.6211], ["Si", 0.168, 0.8374, 0.6206], ["Si", 0.0022, 0.0012, 0.6217], ["Si", 0.1715, 0.3363, 0.6208], ["Si", 0.34, 0.6717, 0.6222], ["Si", 0.3341, 0.1703, 0.6196], ["Si", 0.5047, 0.5039, 0.6196], ["Si", 0.6653, 0.8307, 0.6175], ["Si", 0.4983, 0.9994, 0.6202], ["Si", 0.6703, 0.3361, 0.619], ["Si", 0.8352, 0.6652, 0.619], ["Si", 0.8336, 0.1651, 0.6228], ["C", 0.1708, 0.6697, 0.6077], ["C", 0.3337, 0.003, 0.6059], ["C", 0.1668, 0.1684, 0.6059], ["C", 0.3369, 0.5043, 0.6067], ["C", 0.5003, 0.835, 0.6051], ["C", 0.5018, 0.3357, 0.6057], ["C", 0.6694, 0.6661, 0.6046], ["C", 0.8348, 0.0008, 0.6072], ["C", 0.6684, 0.1664, 0.6072], ["C", 0.8375, 0.5006, 0.6049], ["C", 0.0013, 0.8346, 0.6064], ["C", 0.001, 0.3319, 0.6076], ["Si", 0.1676, 0.6673, 0.564], ["Si", 0.3331, 0.0004, 0.5633], ["Si", 0.1664, 0.1669, 0.5634], ["Si", 0.3338, 0.5011, 0.5636], ["Si", 0.4993, 0.8332, 0.5629], ["Si", 0.5001, 0.3338, 0.5631], ["Si", 0.6669, 0.6661, 0.5625], ["Si", 0.834, 0.0009, 0.5637], ["Si", 0.6673, 0.1663, 0.5637], ["Si", 0.8343, 0.5002, 0.5629], ["Si", 0.0004, 0.8337, 0.5635], ["Si", 0.9998, 0.3325, 0.564], ["C", 0.1667, 0.5, 0.549], ["C", 0.3333, 0.8333, 0.549], ["C", 0.1667, 1.0, 0.549], ["C", 0.3333, 0.3333, 0.549], ["C", 0.5, 0.6667, 0.549], ["C", 0.5, 0.1667, 0.549], ["C", 0.6667, 0.5, 0.549], ["C", 0.8333, 0.8333, 0.549], ["C", 0.6667, 1.0, 0.549], ["C", 0.8333, 0.3333, 0.549], ["C", 0.0, 0.6667, 0.549], ["C", 0.0, 0.1667, 0.549], ["Si", 0.1667, 0.5, 0.5062], ["Si", 0.3333, 0.8333, 0.5062], ["Si", 0.1667, 1.0, 0.5062], ["Si", 0.3333, 0.3333, 0.5062], ["Si", 0.5, 0.6667, 0.5062], ["Si", 0.5, 0.1667, 0.5062], ["Si", 0.6667, 0.5, 0.5062], ["Si", 0.8333, 0.8333, 0.5062], ["Si", 0.6667, 1.0, 0.5062], ["Si", 0.8333, 0.3333, 0.5062], ["Si", 0.0, 0.6667, 0.5062], ["Si", 0.0, 0.1667, 0.5062], ["C", 0.1667, 0.6667, 0.4919], ["C", 0.3333, 0.0, 0.4919], ["C", 0.1667, 0.1667, 0.4919], ["C", 0.3333, 0.5, 0.4919], ["C", 0.5, 0.8333, 0.4919], ["C", 0.5, 0.3333, 0.4919], ["C", 0.6667, 0.6667, 0.4919], ["C", 0.8333, 0.0, 0.4919], ["C", 0.6667, 0.1667, 0.4919], ["C", 0.8333, 0.5, 0.4919], ["C", 0.0, 0.8333, 0.4919], ["C", 0.0, 0.3333, 0.4919], ["Si", 0.1667, 0.6667, 0.4492], ["Si", 0.3333, 0.0, 0.4492], ["Si", 0.1667, 0.1667, 0.4492], ["Si", 0.3333, 0.5, 0.4492], ["Si", 0.5, 0.8333, 0.4492], ["Si", 0.5, 0.3333, 0.4492], ["Si", 0.6667, 0.6667, 0.4492], ["Si", 0.8333, 0.0, 0.4492], ["Si", 0.6667, 0.1667, 0.4492], ["Si", 0.8333, 0.5, 0.4492], ["Si", 0.0, 0.8333, 0.4492], ["Si", 0.0, 0.3333, 0.4492], ["C", 1.0, 0.5, 0.4351], ["C", 0.1667, 0.8333, 0.4351], ["C", 0.0, 0.0, 0.4351], ["C", 0.1667, 0.3333, 0.4351], ["C", 0.3333, 0.6667, 0.4351], ["C", 0.3333, 0.1667, 0.4351], ["C", 0.5, 0.5, 0.4351], ["C", 0.6667, 0.8333, 0.4351], ["C", 0.5, 1.0, 0.4351], ["C", 0.6667, 0.3333, 0.4351], ["C", 0.8333, 0.6667, 0.4351], ["C", 0.8333, 0.1667, 0.4351], ["Si", 1.0, 0.5, 0.3922], ["Si", 0.1667, 0.8333, 0.3922], ["Si", 0.0, 0.0, 0.3922], ["Si", 0.1667, 0.3333, 0.3922], ["Si", 0.3333, 0.6667, 0.3922], ["Si", 0.3333, 0.1667, 0.3922], ["Si", 0.5, 0.5, 0.3922], ["Si", 0.6667, 0.8333, 0.3922], ["Si", 0.5, 1.0, 0.3922], ["Si", 0.6667, 0.3333, 0.3922], ["Si", 0.8333, 0.6667, 0.3922], ["Si", 0.8333, 0.1667, 0.3922], ["C", 0.1667, 0.6667, 0.378], ["C", 0.3333, 0.0, 0.378], ["C", 0.1667, 0.1667, 0.378], ["C", 0.3333, 0.5, 0.378], ["C", 0.5, 0.8333, 0.378], ["C", 0.5, 0.3333, 0.378], ["C", 0.6667, 0.6667, 0.378], ["C", 0.8333, 0.0, 0.378], ["C", 0.6667, 0.1667, 0.378], ["C", 0.8333, 0.5, 0.378], ["C", 0.0, 0.8333, 0.378], ["C", 0.0, 0.3333, 0.378], ["H", 0.1667, 0.6667, 0.3537], ["H", 0.3333, 0.0, 0.3537], ["H", 0.1667, 0.1667, 0.3537], ["H", 0.3333, 0.5, 0.3537], ["H", 0.5, 0.8333, 0.3537], ["H", 0.5, 0.3333, 0.3537], ["H", 0.6667, 0.6667, 0.3537], ["H", 0.8333, 0.0, 0.3537], ["H", 0.6667, 0.1667, 0.3537], ["H", 0.8333, 0.5, 0.3537], ["H", 0.0, 0.8333, 0.3537], ["H", 0.0, 0.3333, 0.3537], ["Si", 0.0009, 0.5023, 0.0005], ["Si", 0.1644, 0.8333, 0.0006], ["Si", 0.9969, 0.0042, 0.9994], ["Si", 0.1626, 0.3322, 0.9994], ["Si", 0.3276, 0.6699, 0.0023], ["Si", 0.3337, 0.1695, 0.9978], ["Si", 0.4952, 0.5041, 0.9996], ["Si", 0.6597, 0.8328, 0.9991], ["Si", 0.4987, 0.0035, 0.0008], ["Si", 0.6653, 0.3396, 0.9976], ["Si", 0.8299, 0.6671, 0.0], ["Si", 0.8287, 0.1672, 0.9998], ["C", 0.1635, 0.6686, 0.016], ["C", 0.3312, 0.002, 0.0137], ["C", 0.1664, 0.1678, 0.0136], ["C", 0.3283, 0.5009, 0.014], ["C", 0.4974, 0.8354, 0.0148], ["C", 0.4986, 0.3378, 0.013], ["C", 0.6636, 0.6688, 0.0136], ["C", 0.8274, 0.9992, 0.0137], ["C", 0.6652, 0.1719, 0.0137], ["C", 0.8322, 0.5017, 0.0136], ["C", 0.9971, 0.8357, 0.0131], ["C", 0.9965, 0.3322, 0.0139], ["Si", 0.1661, 0.667, 0.0578], ["Si", 0.333, 0.0006, 0.0566], ["Si", 0.167, 0.1669, 0.0564], ["Si", 0.3322, 0.4994, 0.0569], ["Si", 0.5, 0.834, 0.0573], ["Si", 0.4998, 0.3342, 0.0562], ["Si", 0.6662, 0.667, 0.0567], ["Si", 0.832, 0.9996, 0.0566], ["Si", 0.6667, 0.1682, 0.0566], ["Si", 0.8327, 0.4999, 0.0566], ["Si", 0.9995, 0.8339, 0.0565], ["Si", 0.9993, 0.3328, 0.0568], ["C", 0.1667, 0.5, 0.0711], ["C", 0.3333, 0.8333, 0.0711], ["C", 0.1667, 1.0, 0.0711], ["C", 0.3333, 0.3333, 0.0711], ["C", 0.5, 0.6667, 0.0711], ["C", 0.5, 0.1667, 0.0711], ["C", 0.6667, 0.5, 0.0711], ["C", 0.8333, 0.8333, 0.0711], ["C", 0.6667, 1.0, 0.0711], ["C", 0.8333, 0.3333, 0.0711], ["C", 0.0, 0.6667, 0.0711], ["C", 0.0, 0.1667, 0.0711], ["Si", 0.1667, 0.5, 0.114], ["Si", 0.3333, 0.8333, 0.114], ["Si", 0.1667, 1.0, 0.114], ["Si", 0.3333, 0.3333, 0.114], ["Si", 0.5, 0.6667, 0.114], ["Si", 0.5, 0.1667, 0.114], ["Si", 0.6667, 0.5, 0.114], ["Si", 0.8333, 0.8333, 0.114], ["Si", 0.6667, 1.0, 0.114], ["Si", 0.8333, 0.3333, 0.114], ["Si", 0.0, 0.6667, 0.114], ["Si", 0.0, 0.1667, 0.114], ["C", 0.1667, 0.6667, 0.1282], ["C", 0.3333, 0.0, 0.1282], ["C", 0.1667, 0.1667, 0.1282], ["C", 0.3333, 0.5, 0.1282], ["C", 0.5, 0.8333, 0.1282], ["C", 0.5, 0.3333, 0.1282], ["C", 0.6667, 0.6667, 0.1282], ["C", 0.8333, 0.0, 0.1282], ["C", 0.6667, 0.1667, 0.1282], ["C", 0.8333, 0.5, 0.1282], ["C", 0.0, 0.8333, 0.1282], ["C", 0.0, 0.3333, 0.1282], ["Si", 0.1667, 0.6667, 0.1709], ["Si", 0.3333, 0.0, 0.1709], ["Si", 0.1667, 0.1667, 0.1709], ["Si", 0.3333, 0.5, 0.1709], ["Si", 0.5, 0.8333, 0.1709], ["Si", 0.5, 0.3333, 0.1709], ["Si", 0.6667, 0.6667, 0.1709], ["Si", 0.8333, 0.0, 0.1709], ["Si", 0.6667, 0.1667, 0.1709], ["Si", 0.8333, 0.5, 0.1709], ["Si", 0.0, 0.8333, 0.1709], ["Si", 0.0, 0.3333, 0.1709], ["C", 1.0, 0.5, 0.1851], ["C", 0.1667, 0.8333, 0.1851], ["C", 0.0, 0.0, 0.1851], ["C", 0.1667, 0.3333, 0.1851], ["C", 0.3333, 0.6667, 0.1851], ["C", 0.3333, 0.1667, 0.1851], ["C", 0.5, 0.5, 0.1851], ["C", 0.6667, 0.8333, 0.1851], ["C", 0.5, 1.0, 0.1851], ["C", 0.6667, 0.3333, 0.1851], ["C", 0.8333, 0.6667, 0.1851], ["C", 0.8333, 0.1667, 0.1851], ["Si", 1.0, 0.5, 0.2279], ["Si", 0.1667, 0.8333, 0.2279], ["Si", 0.0, 0.0, 0.2279], ["Si", 0.1667, 0.3333, 0.2279], ["Si", 0.3333, 0.6667, 0.2279], ["Si", 0.3333, 0.1667, 0.2279], ["Si", 0.5, 0.5, 0.2279], ["Si", 0.6667, 0.8333, 0.2279], ["Si", 0.5, 1.0, 0.2279], ["Si", 0.6667, 0.3333, 0.2279], ["Si", 0.8333, 0.6667, 0.2279], ["Si", 0.8333, 0.1667, 0.2279], ["C", 0.1667, 0.6667, 0.2422], ["C", 0.3333, 0.0, 0.2422], ["C", 0.1667, 0.1667, 0.2422], ["C", 0.3333, 0.5, 0.2422], ["C", 0.5, 0.8333, 0.2422], ["C", 0.5, 0.3333, 0.2422], ["C", 0.6667, 0.6667, 0.2422], ["C", 0.8333, 0.0, 0.2422], ["C", 0.6667, 0.1667, 0.2422], ["C", 0.8333, 0.5, 0.2422], ["C", 0.0, 0.8333, 0.2422], ["C", 0.0, 0.3333, 0.2422], ["H", 0.1667, 0.6667, 0.2664], ["H", 0.3333, 0.0, 0.2664], ["H", 0.1667, 0.1667, 0.2664], ["H", 0.3333, 0.5, 0.2664], ["H", 0.5, 0.8333, 0.2664], ["H", 0.5, 0.3333, 0.2664], ["H", 0.6667, 0.6667, 0.2664], ["H", 0.8333, 0.0, 0.2664], ["H", 0.6667, 0.1667, 0.2664], ["H", 0.8333, 0.5, 0.2664], ["H", 0.0, 0.8333, 0.2664], ["H", 0.0, 0.3333, 0.2664], ["O", 0.0283, 0.3339, 0.9061], ["Ta", 0.4617, 0.5166, 0.754], ["O", 0.4839, 0.587, 0.7954], ["O", 0.1621, 0.8155, 0.9638], ["Sc", 0.0475, 0.3523, 0.7669], ["O", 0.0399, 0.5289, 0.7711], ["Sc", 0.1246, 0.9882, 0.6916], ["Ta", 0.4648, 0.6597, 0.9355], ["O", 0.258, 0.398, 0.8612], ["O", 0.6274, 0.1167, 0.835], ["O", 0.6263, 0.4242, 0.9053], ["Ta", 0.3349, 0.3329, 0.6844], ["O", 0.688, 0.6242, 0.8304], ["O", 0.5208, 0.8435, 0.9123], ["O", 0.4259, 0.3234, 0.8345], ["O", 0.8256, 0.6484, 0.6557], ["Ta", 0.0099, 0.1738, 0.9346], ["Sc", 0.9558, 0.0514, 0.8174], ["Sc", 0.0196, 0.4995, 0.7006], ["Ta", 0.5552, 0.7201, 0.6904], ["O", 0.8053, 0.0277, 0.7465], ["O", 0.5896, 0.8953, 0.7943], ["O", 0.236, 0.8207, 0.906], ["O", 0.8841, 0.2005, 0.7928], ["Ta", 0.0777, 0.395, 0.8667], ["O", 0.6851, 0.652, 0.7055], ["Sc", 0.4818, 0.1845, 0.7334], ["Sc", 0.4553, 0.9779, 0.8088], ["O", 0.2878, 0.7712, 0.7995], ["O", 0.477, 0.9814, 0.6566], ["Sc", 0.4987, 0.2262, 0.9297], ["O", 0.3218, 0.0032, 0.8373], ["O", 0.5179, 0.3426, 0.7007], ["Ta", 0.6212, 0.775, 0.8213], ["Sc", 0.5828, 0.9439, 0.7497], ["O", 0.9126, 0.422, 0.8508], ["O", 0.0121, 0.0029, 0.6582], ["O", 0.4798, 0.7507, 0.8471], ["O", 0.3603, 0.2068, 0.8875], ["O", 0.0228, 0.5165, 0.9644], ["O", 0.9736, 0.2957, 0.7196], ["O", 0.3495, 0.1739, 0.9614], ["O", 0.7436, 0.6284, 0.7632], ["O", 0.1735, 0.1792, 0.8116], ["Ta", 0.6496, 0.0223, 0.9327], ["O", 0.8185, 0.6594, 0.9629], ["O", 0.9451, 0.2066, 0.8486], ["O", 0.1972, 0.3459, 0.6579], ["O", 0.8322, 0.4861, 0.7107], ["O", 0.6413, 0.8019, 0.6536], ["Ta", 0.1194, 0.6162, 0.8103], ["O", 0.081, 0.1025, 0.9067], ["O", 0.4758, 0.8349, 0.7088], ["O", 0.6329, 0.8244, 0.9613], ["O", 0.2162, 0.1911, 0.7108], ["O", 0.6777, 0.3518, 0.6555], ["O", 0.0023, 0.4953, 0.6575], ["O", 0.1798, 0.6935, 0.7072], ["Sc", 0.3003, 0.3956, 0.8137], ["O", 0.1767, 0.8526, 0.6583], ["Ta", 0.7857, 0.5805, 0.8011], ["O", 0.3277, 0.0032, 0.7092], ["O", 0.2632, 0.414, 0.7636], ["O", 0.3986, 0.5183, 0.7096], ["O", 0.0576, 0.9975, 0.8523], ["O", 0.6093, 0.1381, 0.91], ["Ta", 0.7943, 0.5804, 0.9237], ["O", 0.1496, 0.3194, 0.9623], ["O", 0.9796, 0.6845, 0.8127], ["O", 0.8283, 0.1555, 0.6609], ["O", 0.9906, 0.0231, 0.9631], ["O", 0.4874, 0.3589, 0.7577], ["Ta", 0.1523, 0.6743, 0.9356], ["O", 0.5786, 0.7362, 0.7441], ["O", 0.8189, 0.0354, 0.9127], ["O", 0.8444, 0.8778, 0.787], ["O", 0.9784, 0.8881, 0.7253], ["O", 0.9659, 0.586, 0.9139], ["O", 0.1314, 0.4362, 0.8128], ["O", 0.5148, 0.0123, 0.9638], ["Ta", 0.3267, 0.8508, 0.6863], ["O", 0.7488, 0.3893, 0.8028], ["O", 0.822, 0.7372, 0.902], ["O", 0.5105, 0.5086, 0.6576], ["Sc", 0.4697, 0.418, 0.876], ["O", 0.4873, 0.5287, 0.9626], ["O", 0.6645, 0.3497, 0.9605], ["Ta", 0.2644, 0.1296, 0.8489], ["Sc", 0.9028, 0.9377, 0.8849], ["O", 0.6536, 0.1293, 0.7167], ["O", 0.7462, 0.9085, 0.7012], ["Ta", 0.8112, 0.1185, 0.7039], ["O", 0.3588, 0.6873, 0.6599], ["O", 0.8231, 0.156, 0.9619], ["O", 0.3223, 0.6778, 0.9648], ["O", 0.5047, 0.5881, 0.9019], ["O", 0.3285, 0.184, 0.6567], ["O", 0.4892, 0.0579, 0.767], ["O", 0.1716, 0.6116, 0.8549], ["Sc", 0.3438, 0.7575, 0.8803], ["Ta", 0.8053, 0.8354, 0.744], ["O", 0.2723, 0.6023, 0.9136], ["Ta", 0.8067, 0.2607, 0.8248], ["Ta", 0.7074, 0.4989, 0.6847], ["O", 0.7796, 0.9099, 0.8452]]}, "structure_after_r2scan": {"lattice_angstrom": [[9.228, 5.328, 0.0], [-9.228, 5.328, 0.0], [0.0, 0.0, 44.191]], "sites_fractional": [["Si", 0.0013, 0.4982, 0.6212], ["Si", 0.1678, 0.8348, 0.6205], ["Si", 0.0016, 0.9989, 0.6216], ["Si", 0.1715, 0.3343, 0.6207], ["Si", 0.3383, 0.6693, 0.6216], ["Si", 0.3335, 0.1672, 0.6193], ["Si", 0.5044, 0.5024, 0.6197], ["Si", 0.6643, 0.8286, 0.6177], ["Si", 0.4983, 0.997, 0.6201], ["Si", 0.6695, 0.3328, 0.6186], ["Si", 0.8343, 0.6625, 0.6193], ["Si", 0.8334, 0.1627, 0.6224], ["C", 0.1693, 0.6673, 0.6075], ["C", 0.3336, 0.0008, 0.6059], ["C", 0.1665, 0.1664, 0.606], ["C", 0.3365, 0.5023, 0.6067], ["C", 0.5001, 0.8331, 0.605], ["C", 0.5014, 0.3337, 0.6059], ["C", 0.6694, 0.6649, 0.6049], ["C", 0.8341, 0.9982, 0.6072], ["C", 0.668, 0.164, 0.607], ["C", 0.8367, 0.4985, 0.6051], ["C", 0.0006, 0.8322, 0.6067], ["C", 0.0012, 0.3303, 0.6077], ["Si", 0.1672, 0.6668, 0.5639], ["Si", 0.3331, 0.0001, 0.5632], ["Si", 0.1662, 0.1665, 0.5634], ["Si", 0.3339, 0.5008, 0.5635], ["Si", 0.4993, 0.833, 0.5629], ["Si", 0.5, 0.3335, 0.5631], ["Si", 0.6669, 0.6658, 0.5626], ["Si", 0.8338, 0.0002, 0.5637], ["Si", 0.6672, 0.1658, 0.5636], ["Si", 0.8343, 0.4999, 0.563], ["Si", 0.0002, 0.8331, 0.5635], ["Si", 0.9998, 0.3323, 0.564], ["C", 0.1667, 0.5, 0.549], ["C", 0.3333, 0.8333, 0.549], ["C", 0.1667, 1.0, 0.549], ["C", 0.3333, 0.3333, 0.549], ["C", 0.5, 0.6667, 0.549], ["C", 0.5, 0.1667, 0.549], ["C", 0.6667, 0.5, 0.549], ["C", 0.8333, 0.8333, 0.549], ["C", 0.6667, 1.0, 0.549], ["C", 0.8333, 0.3333, 0.549], ["C", 0.0, 0.6667, 0.549], ["C", 0.0, 0.1667, 0.549], ["Si", 0.1667, 0.5, 0.5062], ["Si", 0.3333, 0.8333, 0.5062], ["Si", 0.1667, 1.0, 0.5062], ["Si", 0.3333, 0.3333, 0.5062], ["Si", 0.5, 0.6667, 0.5062], ["Si", 0.5, 0.1667, 0.5062], ["Si", 0.6667, 0.5, 0.5062], ["Si", 0.8333, 0.8333, 0.5062], ["Si", 0.6667, 1.0, 0.5062], ["Si", 0.8333, 0.3333, 0.5062], ["Si", 0.0, 0.6667, 0.5062], ["Si", 0.0, 0.1667, 0.5062], ["C", 0.1667, 0.6667, 0.4919], ["C", 0.3333, 0.0, 0.4919], ["C", 0.1667, 0.1667, 0.4919], ["C", 0.3333, 0.5, 0.4919], ["C", 0.5, 0.8333, 0.4919], ["C", 0.5, 0.3333, 0.4919], ["C", 0.6667, 0.6667, 0.4919], ["C", 0.8333, 0.0, 0.4919], ["C", 0.6667, 0.1667, 0.4919], ["C", 0.8333, 0.5, 0.4919], ["C", 0.0, 0.8333, 0.4919], ["C", 0.0, 0.3333, 0.4919], ["Si", 0.1667, 0.6667, 0.4492], ["Si", 0.3333, 0.0, 0.4492], ["Si", 0.1667, 0.1667, 0.4492], ["Si", 0.3333, 0.5, 0.4492], ["Si", 0.5, 0.8333, 0.4492], ["Si", 0.5, 0.3333, 0.4492], ["Si", 0.6667, 0.6667, 0.4492], ["Si", 0.8333, 0.0, 0.4492], ["Si", 0.6667, 0.1667, 0.4492], ["Si", 0.8333, 0.5, 0.4492], ["Si", 0.0, 0.8333, 0.4492], ["Si", 0.0, 0.3333, 0.4492], ["C", 1.0, 0.5, 0.4351], ["C", 0.1667, 0.8333, 0.4351], ["C", 0.0, 0.0, 0.4351], ["C", 0.1667, 0.3333, 0.4351], ["C", 0.3333, 0.6667, 0.4351], ["C", 0.3333, 0.1667, 0.4351], ["C", 0.5, 0.5, 0.4351], ["C", 0.6667, 0.8333, 0.4351], ["C", 0.5, 1.0, 0.4351], ["C", 0.6667, 0.3333, 0.4351], ["C", 0.8333, 0.6667, 0.4351], ["C", 0.8333, 0.1667, 0.4351], ["Si", 1.0, 0.5, 0.3922], ["Si", 0.1667, 0.8333, 0.3922], ["Si", 0.0, 0.0, 0.3922], ["Si", 0.1667, 0.3333, 0.3922], ["Si", 0.3333, 0.6667, 0.3922], ["Si", 0.3333, 0.1667, 0.3922], ["Si", 0.5, 0.5, 0.3922], ["Si", 0.6667, 0.8333, 0.3922], ["Si", 0.5, 1.0, 0.3922], ["Si", 0.6667, 0.3333, 0.3922], ["Si", 0.8333, 0.6667, 0.3922], ["Si", 0.8333, 0.1667, 0.3922], ["C", 0.1667, 0.6667, 0.378], ["C", 0.3333, 0.0, 0.378], ["C", 0.1667, 0.1667, 0.378], ["C", 0.3333, 0.5, 0.378], ["C", 0.5, 0.8333, 0.378], ["C", 0.5, 0.3333, 0.378], ["C", 0.6667, 0.6667, 0.378], ["C", 0.8333, 0.0, 0.378], ["C", 0.6667, 0.1667, 0.378], ["C", 0.8333, 0.5, 0.378], ["C", 0.0, 0.8333, 0.378], ["C", 0.0, 0.3333, 0.378], ["H", 0.1667, 0.6667, 0.3537], ["H", 0.3333, 0.0, 0.3537], ["H", 0.1667, 0.1667, 0.3537], ["H", 0.3333, 0.5, 0.3537], ["H", 0.5, 0.8333, 0.3537], ["H", 0.5, 0.3333, 0.3537], ["H", 0.6667, 0.6667, 0.3537], ["H", 0.8333, 0.0, 0.3537], ["H", 0.6667, 0.1667, 0.3537], ["H", 0.8333, 0.5, 0.3537], ["H", 0.0, 0.8333, 0.3537], ["H", 0.0, 0.3333, 0.3537], ["Si", 0.0017, 0.5005, 0.0006], ["Si", 0.1655, 0.8312, 0.0003], ["Si", 0.9979, 0.0021, 0.9998], ["Si", 0.1632, 0.3304, 0.9994], ["Si", 0.3289, 0.6682, 0.0024], ["Si", 0.3349, 0.1681, 0.9981], ["Si", 0.4961, 0.5021, 0.0001], ["Si", 0.6607, 0.8308, 0.9995], ["Si", 0.4998, 0.0022, 0.0004], ["Si", 0.667, 0.3386, 0.9981], ["Si", 0.8311, 0.6656, 0.0002], ["Si", 0.8299, 0.1654, 0.9998], ["C", 0.1645, 0.6671, 0.0159], ["C", 0.3321, 0.0001, 0.0134], ["C", 0.1673, 0.1665, 0.0136], ["C", 0.3288, 0.4992, 0.0141], ["C", 0.4983, 0.8345, 0.0146], ["C", 0.4996, 0.3363, 0.0132], ["C", 0.6649, 0.6673, 0.0138], ["C", 0.8285, 0.9978, 0.0137], ["C", 0.6662, 0.1703, 0.0135], ["C", 0.8337, 0.5008, 0.0138], ["C", 0.9986, 0.8343, 0.013], ["C", 0.9972, 0.3308, 0.0138], ["Si", 0.1662, 0.6668, 0.0577], ["Si", 0.333, 0.0, 0.0565], ["Si", 0.1672, 0.1667, 0.0565], ["Si", 0.332, 0.499, 0.057], ["Si", 0.5, 0.8338, 0.0572], ["Si", 0.5, 0.3339, 0.0563], ["Si", 0.6664, 0.6669, 0.0568], ["Si", 0.832, 0.9993, 0.0567], ["Si", 0.6669, 0.1678, 0.0566], ["Si", 0.8331, 0.4997, 0.0567], ["Si", 0.9999, 0.8335, 0.0565], ["Si", 0.9993, 0.3325, 0.0567], ["C", 0.1667, 0.5, 0.0711], ["C", 0.3333, 0.8333, 0.0711], ["C", 0.1667, 1.0, 0.0711], ["C", 0.3333, 0.3333, 0.0711], ["C", 0.5, 0.6667, 0.0711], ["C", 0.5, 0.1667, 0.0711], ["C", 0.6667, 0.5, 0.0711], ["C", 0.8333, 0.8333, 0.0711], ["C", 0.6667, 1.0, 0.0711], ["C", 0.8333, 0.3333, 0.0711], ["C", 0.0, 0.6667, 0.0711], ["C", 0.0, 0.1667, 0.0711], ["Si", 0.1667, 0.5, 0.114], ["Si", 0.3333, 0.8333, 0.114], ["Si", 0.1667, 1.0, 0.114], ["Si", 0.3333, 0.3333, 0.114], ["Si", 0.5, 0.6667, 0.114], ["Si", 0.5, 0.1667, 0.114], ["Si", 0.6667, 0.5, 0.114], ["Si", 0.8333, 0.8333, 0.114], ["Si", 0.6667, 1.0, 0.114], ["Si", 0.8333, 0.3333, 0.114], ["Si", 0.0, 0.6667, 0.114], ["Si", 0.0, 0.1667, 0.114], ["C", 0.1667, 0.6667, 0.1282], ["C", 0.3333, 0.0, 0.1282], ["C", 0.1667, 0.1667, 0.1282], ["C", 0.3333, 0.5, 0.1282], ["C", 0.5, 0.8333, 0.1282], ["C", 0.5, 0.3333, 0.1282], ["C", 0.6667, 0.6667, 0.1282], ["C", 0.8333, 0.0, 0.1282], ["C", 0.6667, 0.1667, 0.1282], ["C", 0.8333, 0.5, 0.1282], ["C", 0.0, 0.8333, 0.1282], ["C", 0.0, 0.3333, 0.1282], ["Si", 0.1667, 0.6667, 0.1709], ["Si", 0.3333, 0.0, 0.1709], ["Si", 0.1667, 0.1667, 0.1709], ["Si", 0.3333, 0.5, 0.1709], ["Si", 0.5, 0.8333, 0.1709], ["Si", 0.5, 0.3333, 0.1709], ["Si", 0.6667, 0.6667, 0.1709], ["Si", 0.8333, 0.0, 0.1709], ["Si", 0.6667, 0.1667, 0.1709], ["Si", 0.8333, 0.5, 0.1709], ["Si", 0.0, 0.8333, 0.1709], ["Si", 0.0, 0.3333, 0.1709], ["C", 1.0, 0.5, 0.1851], ["C", 0.1667, 0.8333, 0.1851], ["C", 0.0, 0.0, 0.1851], ["C", 0.1667, 0.3333, 0.1851], ["C", 0.3333, 0.6667, 0.1851], ["C", 0.3333, 0.1667, 0.1851], ["C", 0.5, 0.5, 0.1851], ["C", 0.6667, 0.8333, 0.1851], ["C", 0.5, 1.0, 0.1851], ["C", 0.6667, 0.3333, 0.1851], ["C", 0.8333, 0.6667, 0.1851], ["C", 0.8333, 0.1667, 0.1851], ["Si", 1.0, 0.5, 0.2279], ["Si", 0.1667, 0.8333, 0.2279], ["Si", 0.0, 0.0, 0.2279], ["Si", 0.1667, 0.3333, 0.2279], ["Si", 0.3333, 0.6667, 0.2279], ["Si", 0.3333, 0.1667, 0.2279], ["Si", 0.5, 0.5, 0.2279], ["Si", 0.6667, 0.8333, 0.2279], ["Si", 0.5, 1.0, 0.2279], ["Si", 0.6667, 0.3333, 0.2279], ["Si", 0.8333, 0.6667, 0.2279], ["Si", 0.8333, 0.1667, 0.2279], ["C", 0.1667, 0.6667, 0.2422], ["C", 0.3333, 0.0, 0.2422], ["C", 0.1667, 0.1667, 0.2422], ["C", 0.3333, 0.5, 0.2422], ["C", 0.5, 0.8333, 0.2422], ["C", 0.5, 0.3333, 0.2422], ["C", 0.6667, 0.6667, 0.2422], ["C", 0.8333, 0.0, 0.2422], ["C", 0.6667, 0.1667, 0.2422], ["C", 0.8333, 0.5, 0.2422], ["C", 0.0, 0.8333, 0.2422], ["C", 0.0, 0.3333, 0.2422], ["H", 0.1667, 0.6667, 0.2664], ["H", 0.3333, 0.0, 0.2664], ["H", 0.1667, 0.1667, 0.2664], ["H", 0.3333, 0.5, 0.2664], ["H", 0.5, 0.8333, 0.2664], ["H", 0.5, 0.3333, 0.2664], ["H", 0.6667, 0.6667, 0.2664], ["H", 0.8333, 0.0, 0.2664], ["H", 0.6667, 0.1667, 0.2664], ["H", 0.8333, 0.5, 0.2664], ["H", 0.0, 0.8333, 0.2664], ["H", 0.0, 0.3333, 0.2664], ["O", 0.0333, 0.325, 0.9048], ["Ta", 0.48, 0.5046, 0.7532], ["O", 0.4957, 0.5718, 0.7949], ["O", 0.1646, 0.8104, 0.9634], ["Sc", 0.0657, 0.3358, 0.7652], ["O", 0.0541, 0.5092, 0.77], ["Sc", 0.1311, 0.9839, 0.6898], ["Ta", 0.4657, 0.652, 0.9357], ["O", 0.2659, 0.3783, 0.8609], ["O", 0.641, 0.1003, 0.8337], ["O", 0.6305, 0.4122, 0.9056], ["Ta", 0.3334, 0.3254, 0.6842], ["O", 0.6995, 0.6089, 0.8296], ["O", 0.5232, 0.8351, 0.9121], ["O", 0.4375, 0.3067, 0.8357], ["O", 0.8232, 0.6419, 0.6562], ["Ta", 0.0127, 0.1665, 0.9349], ["Sc", 0.9686, 0.0345, 0.8172], ["Sc", 0.021, 0.4911, 0.7005], ["Ta", 0.5568, 0.7091, 0.6904], ["O", 0.8158, 0.0176, 0.7456], ["O", 0.5953, 0.8773, 0.794], ["O", 0.2364, 0.8091, 0.9049], ["O", 0.8984, 0.1859, 0.791], ["Ta", 0.0886, 0.3797, 0.8653], ["O", 0.6838, 0.6376, 0.7065], ["Sc", 0.4947, 0.1711, 0.7326], ["Sc", 0.4631, 0.9613, 0.8083], ["O", 0.2919, 0.7538, 0.8012], ["O", 0.4776, 0.9772, 0.6566], ["Sc", 0.5046, 0.2156, 0.9314], ["O", 0.3368, 0.987, 0.8394], ["O", 0.5164, 0.334, 0.7005], ["Ta", 0.6289, 0.7581, 0.8211], ["Sc", 0.5925, 0.9303, 0.7492], ["O", 0.9355, 0.4177, 0.8448], ["O", 0.0111, 0.9998, 0.6583], ["O", 0.491, 0.7339, 0.8477], ["O", 0.3651, 0.1916, 0.8886], ["O", 0.0233, 0.5114, 0.9643], ["O", 0.9799, 0.2858, 0.7188], ["O", 0.3526, 0.173, 0.9617], ["O", 0.7452, 0.6153, 0.7626], ["O", 0.1872, 0.1594, 0.8119], ["Ta", 0.6537, 0.0136, 0.9328], ["O", 0.8221, 0.6571, 0.9631], ["O", 0.951, 0.1915, 0.8477], ["O", 0.198, 0.3425, 0.6579], ["O", 0.83, 0.4719, 0.7107], ["O", 0.6372, 0.7984, 0.6538], ["Ta", 0.1237, 0.5927, 0.8101], ["O", 0.0852, 0.095, 0.9072], ["O", 0.4767, 0.8227, 0.7087], ["O", 0.634, 0.8215, 0.9615], ["O", 0.2107, 0.1847, 0.7102], ["O", 0.6761, 0.3423, 0.6553], ["O", 0.0009, 0.4918, 0.6577], ["O", 0.1787, 0.6873, 0.7069], ["Sc", 0.315, 0.3764, 0.8127], ["O", 0.1777, 0.8475, 0.6583], ["Ta", 0.7901, 0.5605, 0.7997], ["O", 0.3338, 0.9967, 0.7089], ["O", 0.2811, 0.3944, 0.7633], ["O", 0.4003, 0.5095, 0.71], ["O", 0.0682, 0.9845, 0.8535], ["O", 0.6178, 0.1315, 0.9098], ["Ta", 0.7951, 0.5705, 0.9246], ["O", 0.1505, 0.3155, 0.9622], ["O", 0.9847, 0.6635, 0.81], ["O", 0.8299, 0.1502, 0.6605], ["O", 0.9923, 0.018, 0.9633], ["O", 0.5049, 0.3457, 0.7578], ["Ta", 0.1546, 0.6674, 0.9358], ["O", 0.5859, 0.7267, 0.744], ["O", 0.8227, 0.0254, 0.9128], ["O", 0.8596, 0.8692, 0.7856], ["O", 0.9834, 0.8748, 0.7234], ["O", 0.9667, 0.5784, 0.9141], ["O", 0.149, 0.4196, 0.8117], ["O", 0.5178, 0.0132, 0.9632], ["Ta", 0.3289, 0.8411, 0.6857], ["O", 0.7516, 0.3682, 0.8006], ["O", 0.8212, 0.7264, 0.9024], ["O", 0.511, 0.5063, 0.6579], ["Sc", 0.4749, 0.4041, 0.8769], ["O", 0.4878, 0.5235, 0.9631], ["O", 0.6692, 0.3499, 0.9609], ["Ta", 0.2758, 0.1128, 0.8499], ["Sc", 0.9091, 0.9278, 0.8853], ["O", 0.6622, 0.1191, 0.7164], ["O", 0.7475, 0.8948, 0.7012], ["Ta", 0.8197, 0.1086, 0.703], ["O", 0.3515, 0.682, 0.6594], ["O", 0.8253, 0.1515, 0.9617], ["O", 0.3245, 0.6742, 0.9648], ["O", 0.504, 0.5741, 0.9028], ["O", 0.3272, 0.1767, 0.6567], ["O", 0.4962, 0.0411, 0.7664], ["O", 0.1846, 0.5947, 0.8548], ["Sc", 0.3485, 0.7492, 0.8799], ["Ta", 0.8137, 0.8244, 0.743], ["O", 0.2752, 0.5946, 0.9139], ["Ta", 0.8176, 0.2446, 0.822], ["Ta", 0.7074, 0.4875, 0.6843], ["O", 0.7906, 0.8944, 0.8443]]}, "definitions": "The barrier for holes is the channel's valence edge less the insulator's, and that for electrons is the insulator's conduction edge less the channel's. By our own rule, the glass's valence edge passes over one filled level for every 20 anions, which in oxides usually puts it 0.2 to 0.7 eV under the highest, and with nitrogen can put it further. Its conduction edge passes over up to as many empty levels that are spread over fewer than ten atoms.", "run_times": ["r²SCAN and HSE06 on the channel's crystal (8 atoms): 8 s on 16 vCPUs (Intel Xeon).", "melt, quench and vibrations of the glass with PET-MAD, 6 runs (99 atoms): 2,067 to 2,148 s each on 4 vCPUs (AMD EPYC).", "r²SCAN relaxation of the glass in the DFT code, 6 runs (99 atoms): 135 to 538 s each on 16 vCPUs (AMD EPYC, Intel Xeon).", "levels of the glass in the DFT code, once with HSE06 and twice with dielectric-dependent PBE0, 6 runs (99 atoms): 218 to 419 s each on 16 vCPUs (AMD EPYC).", "melt and quench of the insulator on the channel with PET-MAD, 10 runs (273 atoms): 641 to 1,778 s each on 16 vCPUs (AMD EPYC, Intel Xeon).", "r²SCAN relaxation of the stack in the DFT code, 10 runs (369 atoms): 207 to 399 s each on 16 vCPUs (AMD EPYC, Intel Xeon)."]}